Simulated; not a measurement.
{"formula": "Nb5Si3", "space_group": "I4/mcm", "property": "relaxed structure and ground state", "method": {"name": "r²SCAN+rVV10", "program": "dft", "in_general": "The crystal is relaxed with density functional theory in a plane-wave PAW code, using r²SCAN+rVV10, with spin. That is r²SCAN, a meta-GGA functional, with the nonlocal rVV10 term for dispersion forces. DFT starts from a learned potential's guess (PET-MAD or PET-OMat) where that lies near the starting structure, and from the starting structure too where the guess goes far. A few collinear magnetic orders are tried wherever a moment survives, and the relaxation keeps the starting symmetry unless such an order lowers it. All this is at 0 K, for perfectly ordered crystals, without zero-point energy, spin–orbit coupling or a Hubbard U."}, "values": {"volume_Å3_per_atom": 16.01, "density_g_per_cm3": 7.11, "formation_energy_eV_per_atom": -0.751, "cohesive_energy_eV_per_atom": 6.79, "band_gap_eV": 0.0, "magnetic_order": "none"}, "structure": {"cell": {"a": 6.574, "c": 11.857}, "sites": [["Nb", "4c", 0, 0, 0], ["Nb", "16l", 0.1663, 0.6663, 0.1489], ["Si", "4a", 0, 0, 0.25], ["Si", "8h", 0.3712, 0.8712, 0]], "relaxed_in": "r²SCAN+rVV10", "starting_structure": "a measured one from the Crystallography Open Database", "before_relaxation": {"space_group": "I4/mcm", "cell": {"a": 6.57, "c": 11.884}, "sites": [["Nb", "4c", 0, 0, 0], ["Nb", "16l", 0.166, 0.666, 0.15], ["Si", "4a", 0, 0, 0.25], ["Si", "8h", 0.375, 0.875, 0]]}}, "measured": ["Measured at an unlisted temperature: a = 6.570 Å and c = 11.884 Å (Monatshefte für Chemie 86, 859, 1955; COD 1528784). The relaxed volume is 0.1% smaller. In the measured cell, the relaxed fractional coordinates put every atom within 0.04 Å of its measured place. One Si atom's nearest Si in the measured crystal lies at 2.32 Å, and in the relaxed one those two lie 2.39 Å apart. Either the calculation or the measurement may be at fault, since published coordinates are often much less sure than the cell."], "notes_on_the_results": {"notes": ["Relaxed Nb₅Si₃: space group I4/mcm, 16 atoms in the primitive cell, 16.01 Å³ per atom, 7.11 g/cm³", "Neighbours: Nb1 has 6 Si (4 at 2.58 and 2 at 2.96 Å) and 8 Nb at 3.02 Å. Nb2 has 5 Si (1 at 2.60, 2 at 2.63 and 2 at 2.73 Å) and 11 Nb at 2.86 to 3.53 Å. Si1 has 10 Nb (8 at 2.73 and 2 at 2.96 Å). Si2 has 1 Si at 2.39 Å and 8 Nb (2 at 2.58, 2 at 2.60 and 4 at 2.63 Å).", "Formation energy: −0.751 eV per atom, from bcc Nb (space group Im-3m) and Si (space group Fd-3m).", "Cohesive energy: 6.79 eV per atom, from free atoms. The elements' own are Nb 6.77, Si 4.82. The calculated values leave out spin–orbit coupling, which lowers the cohesive energy of this crystal by 0.06 eV per atom, to 6.73. That estimate has only the changes in the elements' own cohesive energies.", "Magnetism: no moments. No lower state came from starting with parallel spins.", "Band gap (r²SCAN+rVV10): none, so it is a metal. The density of states at the Fermi level, averaged over about 0.1 eV, is 0.37 per eV per atom."]}, "run_times": {"this_calculation": ["r²SCAN+rVV10 single point, 2 runs (16 atoms): 22 s (147 k-points, light settings) and 30 s (32 k-points, spin-polarised) on 4 vCPUs (Intel Xeon).", "r²SCAN+rVV10 single point, 3 runs (16 atoms): from 10 s to 16 s (both of those: 147 k-points, spin-polarised, light settings) on 16 vCPUs (Intel Xeon), summing to 37 s.", "r²SCAN+rVV10 relaxation (16 atoms, 144 k-points, 6 steps): 17 s on 16 vCPUs (Intel Xeon).", "r²SCAN+rVV10 single point with band energies (16 atoms, 200 k-points, bands at 90 k-points): 15 s on 16 vCPUs (Intel Xeon).", "Together these used 22 vCPU-minutes."]}}